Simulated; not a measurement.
{"formula": "TbScGe", "space_group": "I4/mmm", "property": "electric field gradients and quadrupole couplings", "method": {"name": "r²SCAN", "program": "our DFT code", "known_error": "In our tests on 74 crystals, none a known magnet or with a U, 83 quadrupole couplings lay typically 10% from the measured ones, but small ones can be far off, and in four salts with nearly degenerate d orbitals Fe's Mössbauer splittings were mostly 1.6 to 3 times too large."}, "notes": ["The gradients are for atoms at rest. Vzz is the tensor's principal value of largest size. A coupling is the size of eQVzz/h, for the isotope's tabulated quadrupole moment Q (Stone, IAEA, INDC(NDS)-0833, 2021).", "The gradients are those of the magnetic state, whose order, uneven filling of the orbitals or slight distortion can give a site a gradient or an asymmetry that the structure's symmetry forbids. Where it makes a site's atoms differ, the largest is given. An NQR line leaves out the hyperfine field of that order, which would split it.", "In our tests on five metals of lanthanides with 4f in the core, each relaxed in both codes, our DFT code's and VASP's gradients at atoms other than the lanthanide and Pt differed by up to a quarter, and small ones and their asymmetries by more.", "Any hyperfine field from the 4f moments of Tb is left out.", "The remaining notes are on the crystal's structure and ground state.", "Tb is calculated as trivalent, with its 4f electrons held in the core, so their moment and levels are left out. Its PAW file is pslibrary's, regenerated with an added f projector that was set by agreement with VASP.", "r²SCAN can give a metal moments that are too large, or that the real one lacks, and can choose the wrong order."], "caution": "Some of these results are doubtful; see the notes after them.", "structure": {"cell": {"a": 4.238, "c": 15.565}, "sites": [["Tb", "4e", 0, 0, 0.1776], ["Sc", "4c", 0, 0.5, 0], ["Ge", "4e", 0, 0, 0.373]], "relaxed_in": "r²SCAN", "starting_structure": "a calculated one from the Materials Project"}, "values": {"sites": {"Tb": {"Vzz_1e21_V_per_m2": null}, "Sc": {"Vzz_1e21_V_per_m2": -1.09, "asymmetry": 0.01, "Vzz_axis": "along c", "isotope": "45Sc", "quadrupole_coupling_size_MHz": 5.8, "highest_NQR_line_MHz": 1.24}, "Ge": {"Vzz_1e21_V_per_m2": -0.97, "asymmetry": 0.0, "isotope": "73Ge", "quadrupole_coupling_size_MHz": 4.58, "highest_NQR_line_MHz": 0.763}}}, "ground_state": {"method": "r²SCAN", "program": "our DFT code", "energy_above_hull_meV_per_atom": 0, "magnetic_order_without_4f_moments": "ferromagnetic"}, "notes_on_the_results": {"notes": ["In 10²¹ V/m², Vzz comes out as −5.06 (asymmetry 0.00) at Tb. That isn't given as a value, since the 4f electrons are frozen as a round shell, which leaves out their own gradient.", "At Ge, a coarser mesh of k-points may change the gradient by up to a quarter, or by 0.04 × 10²¹ V/m² where it is small."]}, "run_times": {"this_property": ["Our DFT code, r²SCAN single point with electric field gradients, 2 runs (6 atoms, spin-polarised): 29 s (1,600 k-points) and 37 s (3,087 k-points) on 16 vCPUs (AMD EPYC)."]}}